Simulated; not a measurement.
{"formula": "YZn5", "space_group": "P6/mmm", "property": "orbital make-up of the electronic states", "method": {"name": "r²SCAN, with Löwdin's projections of the states", "program": "our DFT code", "known_error": "In our tests on 61 crystals, our DFT code and VASP agreed within 0.05 eV on a centre and 1 point on a share nine times in ten, but another choice of orbitals often changes a share by 10 to 60% of itself, and typically moves a centre by 0.1 eV, or by 0.3 for an early metal's d and 0.7 for a metal's p."}, "notes": ["Our DFT code projects the states on free atoms' orbitals, made orthogonal by Löwdin's method, and our own script averages over energy, so counts and shares are approximate.", "A shell's centre is the mean energy of the middle 80% of its filled states, over all its element's atoms, and its marks are the means around their 10% and 90% points. Its count includes its share of the bonds, so a formally empty shell has one too.", "In our tests against measurement (in arXiv:1505.05245 and arXiv:2007.11150), r²SCAN put the d states of Zn and Cd 1.6 to 3.2 eV too high.", "Energies are from the Fermi level, and states are counted down to −17 eV. A shell may have gaps between its marks, so its centre is a mean and needn't be a level. Weight in a distant band can pull a mark far out, and the centre too.", "Densities of states are of both spins, and are converged to about 5%, except beside narrow peaks and in dips. Those at the Fermi level are averaged over about 0.1 eV, so beside a steep edge they take in its tail.", "The d shell of Y is wide enough to take in part of the neighbours' states, so its weight in the filled states and at the Fermi level can be too high."], "caution": "Some of these results are doubtful; see the notes after them.", "values": {"filled_shells": {"Y 4d": {"electrons_per_atom": 2.8, "centre_eV": -1.84, "lower_mark_eV": -5.8, "upper_mark_eV": -0.2}, "Zn 3d": {"electrons_per_atom": 10.0, "centre_eV": -7.58, "lower_mark_eV": -8.2, "upper_mark_eV": -7.0}}, "states_at_the_fermi_level_per_eV_per_atom": 0.38, "mean_states_per_eV_per_atom_in_ranges_from_the_fermi_level": {"−1.5 to 0 eV": 0.42, "−0.3 to 0 eV": 0.45, "0 to 0.3 eV": 0.34, "0 to 1.5 eV": 0.32}, "shares_at_the_fermi_level_percent": {"Y 4d": 51, "Zn 3d": 2, "the rest": 47}, "states_at_the_fermi_level_per_eV_per_atom_of_its_element": {"Y 4d": 1.16, "Zn 3d": 0.009}}, "structure": {"cell": {"a": 4.219, "c": 6.671}, "sites": [["Y", "1a", 0, 0, 0], ["Zn", "1b", 0, 0, 0.5], ["Zn", "4h", "1/3", "2/3", 0.2943]], "relaxed_in": "r²SCAN", "starting_structure": "a calculated one from the Alexandria database"}, "ground_state": {"method": "r²SCAN", "program": "our DFT code", "energy_above_hull_meV_per_atom": 65, "magnetic_order": "none"}, "notes_on_the_results": {"notes": ["Within 1.5 eV of the Fermi level the density of states, per eV and atom and averaged over about 0.1 eV, is highest (0.48) at −0.25 eV. Within 1.5 eV of the Fermi level it is lowest (0.22) at +0.90 eV.", "The rest of the states lies in shells that aren't named, such as most elements' outer s, or in no orbital, as between the atoms. At the Fermi level it is so large that the named shells are a poor description. Most metals' empty p shells aren't projected on, so their neighbours' counts and shares take in part of that weight.", "The remaining notes are on the crystal's structure and ground state.", "The crystal's relaxation began in space group C2/m with 6 atoms in the primitive cell, and ended within 0.03 Å of the higher symmetry of space group P6/mmm.", "The crystal lies 65 meV per atom above another structure of this formula, one from the Materials Project in space group P6/mmm too but with its atoms arranged differently."]}, "run_times": {"this_property": ["Our DFT code, r²SCAN single point with density of states (6 atoms, 600 k-points, 3,240-point k-mesh for the density of states): 36 s on 16 vCPUs (Intel Xeon)."]}}